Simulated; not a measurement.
{"formula": "Mg3Bi2", "space_group": "P-3m1", "property": "the elastic constants, and the bulk, shear and Young's moduli", "method": {"name": "small strains, starting from the crystal as relaxed in PBE+D3", "program": "our DFT code", "run_in": "PBE+D3", "as_run": ["Our DFT code strained the relaxed crystal, in PBE+D3."], "in_general": "The cell is strained slightly along each independent direction, its atoms are relaxed, and the elastic constants are read from the stresses, in the ground state's own method and magnetic order. The moduli are Hill's means for a dense polycrystal at 0 K. They say how a perfect crystal gives at first, and nothing of when it yields or breaks. Our DFT code, VASP or ABINIT gives the forces and stresses, and our own scripts fit the constants to them. Outside our DFT code they also relax the atoms, and they correct VASP's stress for its cutoff."}, "notes": ["Our DFT code strained the relaxed crystal, in PBE+D3."], "values": {"bulk_modulus_in_GPa": 41, "shear_modulus_in_GPa": 18, "Young's_modulus_in_GPa": 47}, "structure": {"cell": {"a": 4.627, "c": 7.315}, "sites": [["Mg", "1a", 0, 0, 0], ["Mg", "2d", "1/3", "2/3", 0.3729], ["Bi", "2d", "1/3", "2/3", 0.7819]], "relaxed_in": "PBE+D3", "starting_structure": "a calculated one from the Materials Project"}, "notes_on_the_results": {"notes": ["Elastic constants in GPa (atoms relaxed under strains of about 2%, x along a and y in the plane of a and b): C₁₁ = 66.3, C₁₂ = 36.1, C₁₃ = 23.0, C₃₃ = 76.0, C₄₄ = 17.8, C₁₄ = −2.3.", "A polycrystal, by Hill's mean: bulk modulus 41.4 GPa, shear modulus 18.0 GPa, Young's modulus 47.2 GPa, Poisson's ratio 0.31."]}, "run_times": {"this_calculation": ["Our DFT code, PBE+D3 relaxation in a fixed cell for the elastic constants, 4 runs (5 atoms, 2,250 k-points): from 20 s (4 steps) to 40 s (3 steps) on 16 vCPUs, summing to 2.1 min."]}}